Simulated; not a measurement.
{"formula": "Mo", "space_group": "Im-3m", "property": "relaxed structure and ground state", "method": {"name": "HSEsol", "program": "dft", "in_general": "The crystal is relaxed with density functional theory in a plane-wave PAW code, using HSEsol, a hybrid of PBEsol with a quarter of exact exchange at short range, with spin. DFT starts from a learned potential's guess (PET-MAD or PET-OMat) where that lies near the starting structure, and from the starting structure too where the guess goes far. A few collinear magnetic orders are tried wherever a moment survives, and the relaxation keeps the starting symmetry unless such an order lowers it. All this is at 0 K, for perfectly ordered crystals, without zero-point energy, spin–orbit coupling, a Hubbard U or long-range dispersion forces. Here r²SCAN relaxes each crystal first and searches its magnetic orders. HSEsol then relaxes it again on a coarser k-mesh, and its energy is corrected to the usual mesh by the change that r²SCAN shows between the two. In HSE06, where we tested it, that leaves an error of about 2 meV per atom in an insulator, and up to 20 in a metal. Where both functionals give a crystal no moments and a gap of over 0.15 eV, and r²SCAN shows that the coarser mesh displaces its structure, that is corrected in the same way.", "caveats": ["HSEsol keeps HSE06's screening length, which HSE06's authors chose partly by its agreement with 13 solids' measured band gaps."]}, "notes": ["HSEsol began from r²SCAN's result, and ran on a coarser k-mesh. Its energy is corrected to the usual mesh by the change that r²SCAN shows between the two, which in a metal leaves it uncertain by 5 to 20 meV per atom."], "structure": {"cell": {"a": 3.118}, "sites": [["Mo", "2a", 0, 0, 0]], "relaxed_in": "HSEsol", "starting_structure": "a measured one from the Crystallography Open Database", "before_relaxation": {"space_group": "Im-3m", "cell": {"a": 3.146}, "sites": [["Mo", "2a", 0, 0, 0]]}}, "values": {"volume_Å3_per_atom": 15.16, "density_g_per_cm3": 10.51, "formation_energy_eV_per_atom": 0.0, "band_gap_eV": 0.0, "magnetic_order": "none"}, "measured": ["Measured at an unlisted temperature: a = 3.146 Å (Bernuy-Lopez et al., Chemistry of Materials, 2007; COD 4001313). The relaxed volume is 2.6% smaller."], "notes_on_the_results": {"notes": ["Relaxed Mo: space group Im-3m, 1 atom in the primitive cell, 15.16 Å³ per atom, 10.51 g/cm³", "Neighbours: Mo has 14 Mo (8 at 2.70 and 6 at 3.12 Å).", "Formation energy: 0.000 eV per atom, from bcc Mo (space group Im-3m).", "Magnetism: no moments. No lower state with moments came from a search in r²SCAN, or from a start with high spins in HSEsol.", "r²SCAN had relaxed the crystal to 15.64 Å³ per atom.", "Band gap (HSEsol): none, so it is a metal."]}, "run_times": {"this_calculation": ["r²SCAN single point, 5 runs (1 atom): from 1 s (15×15×15 k-mesh, light settings) to 4 s (15×15×15 k-mesh, spin-polarised, light settings) on 4 vCPUs (Intel Xeon), summing to 10 s.", "r²SCAN relaxation, 2 runs (1 atom): 9 s (18×18×18 k-mesh, 5 steps) and 11 s (24×24×24 k-mesh, 4 steps) on 4 vCPUs (Intel Xeon).", "HSEsol single point, 3 runs (1 atom, 14×14×14 k-mesh): from 27 s to 52 s (spin-polarised) on 16 vCPUs, summing to 1.9 min.", "HSEsol relaxation (1 atom, 14×14×14 k-mesh, 5 steps): 63 s on 16 vCPUs (AMD EPYC).", "Together these used 50 vCPU-minutes."]}}